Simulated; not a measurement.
{"material": "amorphous Si₅₃B₄₇ oxide", "nominal_atomic_percent": {"B": 17.0, "O": 63.83, "Si": 19.17}, "how_its_cells_were_made": "The learned potential PET-MAD-S 1.6 cooled 6 melts of about 100 atoms (starting temperature 4400 to 4500 K) at 120 K/ps, with its pressure corrected to DFT's, to 45% of their starting temperature, and then to 300 K in a few ps. VASP, in r²SCAN+rVV10 without spin, then relaxed each glass's atoms and volume at 0 K. Springs kept the hot anions from pairing. So fast a quench leaves more disorder than a real glass has, and the composition may really crystallise or unmix.", "caution": "Some of these results are doubtful; see the notes after them.", "cell": "Number 3 of 6. One cell's values scatter about the glass's.", "atoms_in_the_cell": {"B": 16, "O": 62, "Si": 19}, "structure": {"method": "A learned potential's quench, last relaxed in r²SCAN+rVV10 by our DFT code.", "cubic_cell_side_angstrom": 10.863, "positions_angstrom": {"B": [[1.56, 7.31, 5.66], [10.69, 9.4, 2.24], [2.7, 5.8, 1.52], [5.52, 6.63, 1.86], [9.56, 10.81, 8.11], [10.1, 0.85, 2.93], [0.31, 6.5, 9.47], [3.43, 10.2, 7.75], [5.38, 5.51, 8.39], [1.04, 10.42, 8.03], [1.53, 8.98, 3.82], [2.54, 1.67, 1.41], [6.45, 10.48, 10.71], [3.28, 2.72, 8.52], [7.7, 8.83, 6.21], [9.59, 5.07, 3.07]], "O": [[0.24, 7.02, 5.76], [10.03, 10.59, 2.15], [3.45, 5.46, 0.41], [6.6, 9.9, 9.47], [4.97, 8.11, 5.22], [2.52, 4.89, 2.53], [1.6, 2.67, 1.55], [4.46, 10.06, 6.89], [10.57, 6.91, 8.31], [7.27, 2.32, 9.63], [6.84, 6.57, 4.11], [4.45, 2.4, 8.43], [1.26, 3.15, 4.09], [9.22, 3.82, 0.52], [6.8, 9.8, 5.82], [2.64, 1.06, 0.2], [1.2, 7.37, 10.01], [2.46, 6.65, 6.45], [2.0, 3.06, 8.51], [4.7, 10.6, 4.29], [3.68, 10.44, 9.07], [4.64, 6.86, 2.89], [3.36, 1.27, 2.45], [9.24, 9.97, 9.13], [9.54, 1.98, 2.45], [2.34, 9.86, 3.15], [7.85, 8.49, 7.56], [6.44, 5.68, 7.53], [10.78, 0.86, 4.12], [5.8, 5.35, 1.46], [2.08, 7.01, 1.6], [0.14, 8.76, 1.08], [8.11, 8.01, 10.41], [2.13, 10.1, 7.27], [8.46, 8.24, 5.22], [0.74, 2.2, 6.38], [10.71, 10.6, 7.4], [8.7, 0.95, 7.74], [2.45, 0.93, 4.89], [7.13, 9.99, 0.94], [8.89, 5.77, 6.61], [6.04, 7.68, 1.18], [0.31, 4.69, 7.15], [0.07, 5.28, 10.05], [7.83, 3.42, 7.32], [10.8, 4.69, 2.54], [8.48, 4.29, 2.9], [8.47, 5.16, 9.17], [4.12, 5.45, 7.89], [9.47, 6.26, 3.72], [7.16, 2.46, 1.39], [5.59, 5.43, 9.72], [5.67, 0.71, 0.03], [9.78, 2.94, 9.03], [8.27, 8.11, 2.42], [4.58, 5.55, 5.21], [1.13, 10.63, 9.38], [0.23, 8.86, 3.44], [5.03, 3.23, 0.14], [2.07, 8.25, 4.83], [2.59, 9.26, 0.28], [2.69, 4.04, 6.23]], "Si": [[6.28, 2.2, 0.04], [2.54, 10.57, 10.21], [7.89, 5.02, 7.65], [4.93, 4.83, 0.2], [1.51, 8.09, 0.54], [10.43, 6.11, 6.92], [7.94, 9.02, 9.11], [3.51, 5.43, 6.4], [8.27, 7.33, 3.89], [1.31, 3.84, 2.66], [9.63, 4.3, 9.92], [8.36, 2.36, 8.43], [1.06, 1.74, 4.86], [5.26, 6.77, 4.39], [5.21, 9.68, 5.54], [3.27, 0.22, 3.69], [8.58, 3.09, 1.8], [7.47, 8.4, 1.03], [1.39, 3.52, 7.04]]}}, "density": {"method": "The volume that VASP's r²SCAN+rVV10 gave after the learned potential's quench.", "known_error": "It was 4% from the measured density (root mean square) in 45 oxide glasses and dense films.", "g_per_cm3": 2.2}, "thermal_conductivity": {"method": "Calculated by the harmonic theory of Allen and Feldman, in r²SCAN+rVV10 without spin, by our plane-wave PAW DFT code. That relaxed the cell's atoms again at its volume, to 0.003 eV/Å, and found its force constants by perturbation theory, at 500 eV and Γ. They were interpolated to 4×4×4 wavevectors, with the long-ranged forces of the Born charges. A mode's diffusivity sums its couplings to the others by the heat flux, and we gave that sum's delta function a Gaussian's standard deviation of 1.8 meV, which is four spacings of the lower half of the modes. The modes have Bose–Einstein statistics, and the structure is frozen at every temperature. Anharmonicity, the long free paths of sound waves, any electrons' heat and a film's interfaces are left out.", "known_error": "It usually reads low, and it failed its check on films. For about 55 bulk oxide glasses at room temperature, it gave a median 0.8 of the measured value, and 0.65 to 1.1 for eight in ten. About a quarter of those were measured as diffusivities, which we multiplied by our own heat capacities. For 19 oxide and nitride films the median was 0.8 too, but that range was 0.5 to 1.6, and it predicted the changes between one laboratory's films no better than assuming none. In–Zn and In–Ga–Zn oxides read 0.45 to 0.75, and no oxide of Hf or Zr could be checked. Other temperatures are nearly unchecked, and the cold values can be much lower still, as Si₃N₄'s was at 100 K.", "at_300_k_w_per_m_k": 0.742, "along_x_y_and_z_at_300_k_w_per_m_k": [0.648, 0.749, 0.83], "by_temperature_w_per_m_k": {"100 K": 0.37, "150 K": 0.506, "200 K": 0.606, "250 K": 0.682, "300 K": 0.742, "400 K": 0.831, "500 K": 0.893, "600 K": 0.936}}, "dielectric_response": {"method": "Perturbation theory in r²SCAN+rVV10 by our DFT code, on a shifted 2×2×2 mesh, with the ions' part from the harmonic modes at Γ. One soft mode can dominate that part in a cell.", "known_error": "These weren't themselves checked against measurements. In 356 oxide cells both constants were a median 2% above those of a method in VASP, whose static constant erred by about 25% against measured oxides. That one was 1.6 to 1.8 times too high for five of nine films with much La or Zr, and only 0.4 to 0.6 of the four highest measured constants, those of Nb₂O₅, SrTa₂O₆, LaLuO₃ and a bismuth borate.", "electronic_dielectric_constant": 2.22, "static_dielectric_constant": 3.83, "mean_born_charges_e": {"B": 2.18, "O": -1.56, "Si": 3.24}}, "notes_on_the_results": {"caution": ["In this cell, as last relaxed in r²SCAN+rVV10 by our DFT code, boron has only two neighbours within 2 Å at 1 of 16 sites. The learned potential's fast quench often leaves such atoms, which a real glass needn't have. In r²SCAN+rVV10, cells with them typically have a harmonic mode at 1,800 to 2,100 cm⁻¹, which cells without them lack."]}, "run_times": ["r²SCAN+rVV10 relaxation, perturbation theory with a field and Allen–Feldman sums in our DFT code (97 atoms): 386 s on 16 vCPUs (AMD EPYC)."]}